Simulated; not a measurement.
{"material": "amorphous SiO₂/largely crystalline HfO₂ with an oxide layer of 50% Rb and 50% Tb", "family": "dipole layers between amorphous silica and largely crystalline hafnia", "design": {"dopant": "Rb", "codopant": "Tb", "share": 50}, "added_cations_1e14_per_cm2": {"Rb": 3.63, "Tb": 3.63}, "method": "Learned potentials made this structure. NEP89 quenched the two films, and PET-MAD relaxed them, and then, with every mass set to 25 u, melted the middle of the stack at 5000 K, held it at 3200 K for 4.5 ps, cooled it to 1400 K in 9 ps and then to 100 K, and relaxed it. r²SCAN in our DFT code at 500 eV (PAW, Γ point, dipole correction) then relaxed it for up to 12 steps, towards 0.12 eV/Å. Atoms tagged 0 stayed where the potentials put them, and those tagged 2 moved as one body. The undoped stacks' and crystalline oxides' values were calculated beforehand in our DFT code, with the same PAW files. A threshold shift is the vacuum step of a blank, which is the same stack with a layer of HfO₂, less this stack's. The learned potential is poor for open 4f shells, so it melted Y in place of Tb, and only the DFT relaxation tells the two apart. There Tb is trivalent, with its 4f electrons held in the core, so their levels are left out of the gap.", "check_against_measurements": "This method missed its check: for six elements, differences between mean shifts were 0.32 V off, where 0.25 was allowed and predicting no change gives 0.44. That supports a large change's direction, and not its size. The other quantities are unchecked. No measured shift was compared for Rb. No measured shift was compared for Tb.", "limits": "There is no silicon channel, gate metal or fixed charge, and the layer was put at the interface by hand. The potentials have no explicit long-range electrostatics. PET-MAD's energies favour large dipoles more than r²SCAN's do, so it probably exaggerates differences between layers. The slab's free faces can set its gap. The melt's height is fixed by an assumed volume for each oxide, which the added thickness mostly repeats.", "note": "This is one small glass. Its step scatters from glass to glass by 0.6 to 1.2 V, depending on the layer, so only the mean of many is a prediction. A state's shares are as our DFT code divides it among the atoms, and another division would give other shares.", "caution": "Some of these results are doubtful; see the notes after them.", "zero_of_the_shifts": "The blank only adds HfO₂ to HfO₂, which should shift nothing, yet its vacuum step lies 0.26 ± 0.05 V from that of the stack with no layer, for an unknown cause. So the zero of these shifts is unsure by about that much, and those from the blank were mostly more negative than the measured ones.", "threshold_shift_of_all_cells_V": {"mean": -1.155, "standard_error": 0.095, "cells": 125, "mean_from_the_stack_with_no_layer": -0.887}, "r2SCAN": {"vacuum_step_hafnia_less_silica_eV": 0.079, "slab_gap_eV": 3.832, "highest_filled_state_shares": {"O": 0.95, "Si": 0.0, "Hf": 0.04, "Rb": 0.0, "Tb": 0.01}, "lowest_empty_state_shares": {"O": 0.7, "Si": 0.25, "Hf": 0.01, "Rb": 0.03, "Tb": 0.0}, "threshold_shift_V": -1.468, "largest_force_left_eV_per_angstrom": 0.132, "dopants": {"Rb": {"effective_coordination_number": 5.65, "oxygen_bond_angstrom": 2.996, "share_of_its_oxygens_on_Si": 0.41, "share_of_its_oxygens_on_Hf": 0.73}, "Tb": {"effective_coordination_number": 5.9, "oxygen_bond_angstrom": 2.299, "share_of_its_oxygens_on_Si": 0.05, "share_of_its_oxygens_on_Hf": 0.95}}, "Si_O_Si_bridges": 46, "oxygens_on_one_Si": 4, "O_O_bonds": 0}, "structure_from_the_learned_potentials": {"cell_angstrom": [10.5, 10.5, 29.0], "elements": "O O O Si O O Si Si O O O O O O Si O O Si Si O O O Si O O Si Si Si Si O O O Si Si O O O O O O O O O Si O Si O O O O O O Si Si Si O Si O Si O Si O O Si O Si Si O O O O O O O Hf O O O Hf O O O Hf O O O O Hf Hf Hf O Hf Hf Hf O Hf Hf O Hf O Hf Hf O O O Hf Hf O O O O O Hf O O O Hf O O O Hf Hf O Hf O Hf Hf O O O O O O O O O Hf O O O O O O O Rb Rb O Rb O O Tb O Tb Tb O Tb Rb O O O", "tags": "0010101110110011100001100000111101010111100011001100110001111111000011002121222112111212221121211121112122122111121222122221211111122211222212121111111111111111", "positions_angstrom": [[1.993, 1.491, 8.711], [4.124, 2.274, 7.314], [2.039, 7.048, 11.695], [9.264, 4.665, 5.789], [8.62, 9.143, 9.966], [5.684, 2.677, 5.282], [4.57, 9.876, 9.402], [3.751, 3.8, 11.07], [8.302, 1.192, 10.047], [8.797, 4.752, 7.344], [7.026, 8.302, 12.462], [1.208, 5.77, 9.533], [2.145, 7.383, 7.774], [10.11, 0.345, 8.466], [6.408, 5.171, 10.569], [9.607, 8.363, 12.233], [3.532, 3.558, 9.511], [0.971, 0.713, 7.703], [4.201, 2.12, 5.708], [4.209, 0.537, 5.346], [8.827, 8.846, 5.799], [4.993, 0.18, 12.682], [8.649, 10.462, 9.05], [0.707, 1.694, 6.42], [6.186, 9.282, 5.778], [2.077, 8.446, 6.541], [9.853, 7.606, 6.109], [4.667, 9.713, 6.167], [5.063, 1.274, 11.561], [4.537, 7.765, 11.989], [7.685, 4.863, 11.547], [6.586, 4.492, 9.09], [0.854, 7.152, 8.738], [9.122, 5.008, 10.773], [7.365, 2.613, 7.413], [5.077, 4.665, 11.326], [4.688, 10.034, 7.755], [3.277, 9.09, 10.108], [9.09, 6.562, 10.234], [0.536, 8.246, 9.92], [6.51, 2.042, 11.654], [10.065, 7.369, 7.735], [2.804, 2.816, 5.135], [7.881, 3.848, 8.331], [4.648, 0.882, 10.025], [8.057, 1.512, 11.644], [1.689, 9.894, 7.146], [1.978, 3.761, 7.412], [10.482, 5.051, 11.689], [6.306, 6.749, 10.381], [3.549, 8.567, 5.866], [7.71, 10.076, 7.802], [3.061, 8.382, 11.638], [1.426, 5.648, 11.15], [2.926, 2.761, 8.281], [8.186, 3.61, 5.116], [1.425, 3.113, 6.026], [5.866, 9.185, 10.108], [8.336, 9.119, 13.022], [8.23, 0.132, 12.463], [5.957, 8.05, 11.269], [9.08, 2.524, 12.384], [3.92, 2.425, 11.887], [9.578, 8.057, 10.634], [9.304, 6.249, 5.373], [7.235, 2.443, 5.791], [7.643, 9.903, 6.192], [7.726, 0.898, 5.5], [9.005, 3.866, 9.598], [2.441, 4.502, 11.658], [0.268, 4.088, 5.456], [0.856, 7.983, 5.557], [8.243, 4.771, 23.831], [0.223, 10.306, 17.445], [1.699, 3.018, 23.455], [3.336, 0.386, 17.916], [8.241, 1.272, 23.827], [0.227, 10.019, 22.07], [9.614, 8.268, 22.356], [1.619, 2.484, 17.592], [5.652, 10.102, 19.265], [0.225, 3.02, 22.068], [3.912, 10.316, 14.458], [3.108, 1.508, 14.943], [8.063, 2.622, 15.574], [2.95, 10.026, 21.872], [2.462, 4.586, 18.93], [1.7, 10.019, 23.457], [1.7, 6.518, 23.451], [6.95, 6.518, 23.459], [7.081, 2.584, 18.464], [2.819, 2.564, 19.266], [4.366, 8.271, 22.354], [0.388, 10.056, 19.42], [2.994, 8.271, 23.823], [7.685, 4.228, 17.168], [4.117, 4.799, 17.342], [4.308, 8.077, 20.305], [6.946, 3.018, 23.456], [9.328, 1.047, 20.134], [7.549, 9.72, 19.735], [1.856, 0.818, 16.432], [0.551, 1.27, 23.883], [10.461, 4.422, 15.069], [2.994, 4.768, 23.822], [9.613, 1.269, 22.356], [8.617, 2.905, 19.68], [5.802, 8.273, 23.884], [5.476, 3.018, 22.066], [9.491, 3.346, 17.978], [7.086, 5.189, 19.002], [5.469, 10.466, 15.689], [3.575, 10.019, 19.736], [2.952, 6.52, 21.868], [5.915, 4.839, 16.38], [5.478, 6.521, 22.069], [4.361, 1.268, 22.356], [0.553, 4.772, 23.881], [4.322, 2.89, 17.915], [8.201, 10.019, 21.873], [6.949, 10.019, 23.456], [9.612, 4.769, 22.356], [8.244, 8.269, 23.829], [5.717, 6.423, 19.793], [0.553, 8.266, 23.882], [2.575, 6.604, 19.632], [9.618, 2.896, 14.394], [7.171, 7.831, 19.409], [0.812, 6.454, 18.709], [9.51, 4.639, 20.307], [4.442, 5.012, 20.334], [8.2, 6.519, 21.873], [0.228, 6.518, 22.062], [5.801, 4.769, 23.881], [4.208, 1.39, 20.292], [8.901, 5.8, 17.142], [4.365, 4.769, 22.352], [5.8, 1.268, 23.882], [2.947, 3.015, 21.869], [2.992, 1.271, 23.832], [1.928, 8.71, 19.53], [8.198, 3.023, 21.872], [9.529, 8.642, 20.116], [5.48, 10.02, 22.063], [5.31, 3.327, 14.217], [1.094, 7.332, 14.71], [2.496, 9.556, 15.608], [1.245, 1.012, 11.691], [2.611, 9.379, 12.784], [7.864, 10.292, 17.886], [9.113, 6.501, 19.246], [4.265, 6.609, 18.299], [5.572, 1.039, 17.627], [0.739, 4.6, 17.238], [8.567, 9.164, 14.6], [8.952, 0.255, 16.139], [6.535, 7.772, 16.24], [0.124, 1.353, 15.114], [2.685, 5.107, 16.153], [1.7, 0.919, 19.923]]}, "structure_after_r2SCAN": {"cell_angstrom": [10.5, 10.5, 29.0], "elements": "O O O Si O O Si Si O O O O O O Si O O Si Si O O O Si O O Si Si Si Si O O O Si Si O O O O O O O O O Si O Si O O O O O O Si Si Si O Si O Si O Si O O Si O Si Si O O O O O O O Hf O O O Hf O O O Hf O O O O Hf Hf Hf O Hf Hf Hf O Hf Hf O Hf O Hf Hf O O O Hf Hf O O O O O Hf O O O Hf O O O Hf Hf O Hf O Hf Hf O O O O O O O O O Hf O O O O O O O Rb Rb O Rb O O Tb O Tb Tb O Tb Rb O O O", "tags": "0010101110110011100001100000111101010111100011001100110001111111000011002121222112111212221121211121112122122111121222122221211111122211222212121111111111111111", "positions_angstrom": [[1.993, 1.491, 8.711], [4.124, 2.274, 7.314], [2.057, 6.911, 11.587], [9.264, 4.665, 5.789], [8.645, 9.128, 9.952], [5.684, 2.677, 5.282], [4.543, 9.784, 9.364], [3.708, 3.745, 11.042], [8.176, 1.159, 9.956], [8.797, 4.752, 7.344], [6.962, 8.217, 12.424], [1.132, 5.719, 9.468], [2.145, 7.383, 7.774], [10.11, 0.345, 8.466], [6.337, 5.132, 10.566], [9.524, 8.339, 12.259], [3.583, 3.577, 9.463], [0.971, 0.713, 7.703], [4.201, 2.12, 5.708], [4.209, 0.537, 5.346], [8.827, 8.846, 5.799], [4.818, 0.103, 12.674], [8.653, 10.433, 9.036], [0.707, 1.694, 6.42], [6.186, 9.282, 5.778], [2.077, 8.446, 6.541], [9.853, 7.606, 6.109], [4.667, 9.713, 6.167], [4.913, 1.158, 11.526], [4.44, 7.806, 11.987], [7.623, 4.852, 11.529], [6.571, 4.476, 9.08], [0.854, 7.152, 8.738], [9.06, 4.996, 10.771], [7.365, 2.613, 7.413], [5.027, 4.597, 11.346], [4.688, 10.034, 7.755], [3.283, 8.863, 9.896], [9.029, 6.553, 10.24], [0.524, 8.201, 9.951], [6.36, 1.924, 11.578], [10.065, 7.369, 7.735], [2.804, 2.816, 5.135], [7.881, 3.848, 8.331], [4.483, 0.771, 10.002], [7.907, 1.419, 11.542], [1.689, 9.894, 7.146], [1.978, 3.761, 7.412], [10.423, 5.024, 11.666], [6.159, 6.7, 10.362], [3.549, 8.567, 5.866], [7.71, 10.076, 7.802], [2.962, 8.284, 11.442], [1.362, 5.554, 11.082], [2.926, 2.761, 8.281], [8.186, 3.61, 5.116], [1.425, 3.113, 6.026], [5.851, 9.163, 10.107], [8.226, 9.075, 13.037], [8.119, 0.078, 12.412], [5.877, 8.012, 11.26], [8.948, 2.459, 12.192], [3.796, 2.341, 11.81], [9.552, 8.031, 10.666], [9.304, 6.249, 5.373], [7.235, 2.443, 5.791], [7.643, 9.903, 6.192], [7.726, 0.898, 5.5], [8.987, 3.858, 9.588], [2.334, 4.368, 11.565], [0.268, 4.088, 5.456], [0.856, 7.983, 5.557], [7.757, 3.807, 23.538], [-0.214, 9.64, 17.254], [1.213, 2.054, 23.162], [2.804, -0.616, 17.643], [7.755, 0.308, 23.534], [-0.259, 9.056, 21.777], [9.128, 7.305, 22.063], [1.176, 1.658, 17.539], [5.145, 9.085, 18.958], [-0.261, 2.057, 21.775], [3.54, 9.815, 14.215], [2.79, 0.96, 14.91], [7.572, 2.224, 15.236], [2.464, 9.062, 21.579], [1.932, 3.76, 18.833], [1.213, 9.055, 23.164], [1.214, 5.554, 23.158], [6.464, 5.555, 23.166], [6.705, 1.483, 17.903], [2.326, 1.723, 19.228], [3.88, 7.307, 22.06], [-0.14, 9.225, 19.19], [2.508, 7.307, 23.53], [7.134, 3.432, 16.93], [3.532, 3.877, 17.225], [3.795, 7.116, 20.038], [6.46, 2.055, 23.163], [8.817, 0.187, 19.863], [7.025, 8.685, 19.478], [1.395, 0.112, 16.217], [0.065, 0.306, 23.59], [10.041, 3.958, 14.926], [2.508, 3.805, 23.529], [9.127, 0.305, 22.063], [8.036, 2.062, 19.4], [5.316, 7.309, 23.591], [4.989, 2.054, 21.772], [8.982, 2.308, 17.64], [6.723, 4.01, 18.963], [5.052, 9.667, 15.474], [3.067, 9.071, 19.447], [2.466, 5.557, 21.574], [5.367, 4.151, 16.378], [4.992, 5.557, 21.776], [3.875, 0.305, 22.063], [0.066, 3.808, 23.588], [3.799, 1.994, 17.813], [7.715, 9.056, 21.579], [6.463, 9.056, 23.163], [9.125, 3.806, 22.063], [7.758, 7.305, 23.536], [5.217, 5.407, 19.532], [0.067, 7.303, 23.589], [2.014, 5.789, 19.383], [9.254, 2.442, 14.232], [6.655, 6.783, 19.117], [0.296, 5.631, 18.373], [9.167, 3.636, 19.985], [4.088, 3.898, 20.033], [7.714, 5.556, 21.58], [-0.258, 5.555, 21.769], [5.315, 3.805, 23.587], [3.77, 0.425, 20.0], [8.361, 4.951, 16.976], [3.878, 3.805, 22.058], [5.314, 0.305, 23.589], [2.461, 2.051, 21.576], [2.506, 0.307, 23.538], [1.384, 7.827, 19.261], [7.711, 2.059, 21.579], [9.037, 7.703, 19.868], [4.994, 9.056, 21.77], [4.886, 2.723, 14.237], [0.334, 6.814, 15.188], [2.022, 8.975, 15.171], [1.142, 1.175, 11.885], [2.388, 9.392, 12.398], [7.522, 9.204, 17.716], [8.642, 5.578, 19.071], [3.696, 5.692, 18.125], [4.962, 0.132, 17.422], [0.236, 3.701, 17.104], [8.324, 9.107, 14.61], [8.449, 0.157, 16.395], [6.38, 7.211, 15.928], [-0.262, 0.947, 15.06], [2.164, 4.155, 15.987], [1.226, 0.015, 19.733]]}, "notes_on_the_results": {"known_limit": "Where our DFT code holds a lanthanide's 4f shell in the core, it uses pslibrary's PAW files with an added f projector. That projector was set by agreement with VASP, so a repeat in VASP isn't wholly independent. "}, "run_times": ["melt and quench of 2 cells with the learned potential PET-MAD, 64 runs (160 atoms): 2,003 to 4,885 s each on 4 vCPUs (AMD EPYC, Intel Xeon).", "r²SCAN relaxation in our DFT code, 125 runs (160 atoms): 117 to 984 s each on 16 vCPUs (AMD EPYC, Intel Xeon).", "HSE06 single point in our DFT code, 4 runs (160 atoms): 508 to 634 s each on 16 vCPUs (AMD EPYC)."]}